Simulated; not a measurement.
{"formula": "C14H14Cl2CuN2", "space_group": "P-1", "property": "orbital make-up of the electronic states", "method": {"name": "r²SCAN+rVV10, with Löwdin's projections of the states", "program": "our DFT code", "known_error": "In our tests on 61 crystals, our DFT code and VASP agreed within 0.05 eV on a centre and 1 point on a share nine times in ten, but another choice of orbitals often changes a share by 10 to 60% of itself, and typically moves a centre by 0.1 eV, or by 0.3 for an early metal's d and 0.7 for a metal's p."}, "notes": ["Our DFT code projects the states on free atoms' orbitals, made orthogonal by Löwdin's method, and our own script averages over energy, so counts and shares are approximate.", "A shell's centre is the mean energy of the middle 80% of its filled states, over all its element's atoms, and its marks are the means around their 10% and 90% points. Its count includes its share of the bonds, so a formally empty shell has one too.", "What a shell has below the lowest energy that is counted, as in the 2s bands of N, O and F, is left out, so its count can be short.", "Energies are from the valence-band top, and states are counted down to −12 eV. A shell may have gaps between its marks, so its centre is a mean and needn't be a level. Weight in a distant band can pull a mark far out, and the centre too.", "The shares of the highest filled and the lowest empty state are means over any states that are degenerate with them. Those within 0.3 eV can differ, since a flatter band nearby can outweigh that state.", "The rest of the states lies in shells that aren't named, such as most elements' outer s, or in no orbital, as between the atoms. Most metals' empty p shells aren't projected on, so their neighbours' counts and shares take in part of that weight.", "The remaining notes are on the crystal's structure and ground state.", "r²SCAN binds monovalent Cu in halides too weakly against divalent Cu and the metal, by 0.3 to 0.5 eV for each Cu atom in our tests against measurement. So it makes the real CuCl, CuBr and CuI unstable, and halides with less Cu too stable.", "Without a U, the gap in r²SCAN+rVV10 of a compound with moments on an open d shell can be several times too narrow.", "r²SCAN+rVV10 can choose the wrong magnetic order, or give one to a crystal that really has none."], "values": {"filled_shells": {"N 2p": {"electrons_per_atom": 3.5, "centre_eV": -5.18, "lower_mark_eV": -9.7, "upper_mark_eV": -1.6}, "H 1s": {"electrons_per_atom": 0.7, "centre_eV": -5.43, "lower_mark_eV": -9.8, "upper_mark_eV": -3.0}, "Cu 3d": {"electrons_per_atom": 9.3, "centre_eV": -2.26, "lower_mark_eV": -4.0, "upper_mark_eV": -0.6}, "C 2p": {"electrons_per_atom": 2.8, "centre_eV": -4.87, "lower_mark_eV": -9.3, "upper_mark_eV": -1.3}, "Cl 3p": {"electrons_per_atom": 5.6, "centre_eV": -1.59, "lower_mark_eV": -3.4, "upper_mark_eV": -0.5}}, "shares_within_0.3_eV_of_the_valence_band_top_percent": {"C 2p": 51, "Cl 3p": 22, "Cu 3d": 12, "N 2p": 9, "H 1s": 3, "the rest": 3}, "shares_within_0.3_eV_of_the_conduction_band_bottom_percent": {"Cu 3d": 50, "Cl 3p": 21, "N 2p": 14, "C 2p": 6, "H 1s": 1, "the rest": 7}, "shares_of_the_highest_filled_state_percent": {"C 2p": 73, "Cl 3p": 9, "N 2p": 6, "Cu 3d": 5, "H 1s": 4, "the rest": 2}, "shares_of_the_lowest_empty_state_percent": {"Cu 3d": 50, "Cl 3p": 21, "N 2p": 14, "C 2p": 6, "H 1s": 1, "the rest": 8}}, "structure": {"cell": {"a": 8.077, "b": 9.547, "c": 9.757, "alpha": 66.47, "beta": 88.61, "gamma": 81.31}, "sites": [["N", "2i", 0.0369, 0.2935, 0.2651], ["N", "2i", 0.201, 0.0125, 0.3553], ["H", "2i", -0.0068, 0.6603, 0.3988], ["H", "2i", 0.0747, 0.8021, 0.0179], ["H", "2i", 0.1791, 0.0773, 0.6791], ["H", "2i", 0.159, -0.0016, 0.0538], ["H", "2i", 0.1829, 0.7875, 0.7577], ["H", "2i", 0.1996, 0.5264, 0.134], ["H", "2i", 0.2887, 0.59, 0.7268], ["H", "2i", 0.3023, 0.6326, 0.4469], ["H", "2i", 0.307, 0.0279, 0.9115], ["H", "2i", 0.3543, 0.0529, 0.0736], ["H", "2i", 0.4256, 0.8654, 0.4203], ["H", "2i", 0.4849, 0.2178, 0.7892], ["H", "2i", 0.4751, 0.7499, 0.05], ["H", "2i", 0.4778, 0.5973, 0.2304], ["Cu", "2i", 0.2769, 0.2065, 0.3334], ["C", "2i", 0.0052, 0.2844, 0.9268], ["C", "2i", 0.0362, 0.5503, 0.7913], ["C", "2i", 0.0344, 0.0299, 0.3263], ["C", "2i", 0.0447, 0.0948, 0.6585], ["C", "2i", 0.0504, 0.8127, 0.7249], ["C", "2i", 0.0519, 0.7595, 0.3854], ["C", "2i", 0.0663, 0.5613, 0.1386], ["C", "2i", 0.1768, 0.2373, 0.9228], ["C", "2i", 0.2082, 0.5046, 0.784], ["C", "2i", 0.2227, 0.7436, 0.4136], ["C", "2i", 0.2521, 0.0703, 0.9942], ["C", "2i", 0.2795, 0.3499, 0.8486], ["C", "2i", 0.293, 0.8733, 0.3984], ["C", "2i", 0.4633, 0.3034, 0.8384], ["Cl", "2i", 0.3249, 0.3563, 0.4467], ["Cl", "2i", 0.4652, 0.8547, 0.7311]], "relaxed_in": "r²SCAN+rVV10", "starting_structure": "a measured one from the Crystallography Open Database"}, "ground_state": {"method": "r²SCAN+rVV10", "program": "our DFT code", "energy_above_hull_meV_per_atom": 206, "magnetic_order": "antiferromagnetic"}, "run_times": {"this_property": ["Our DFT code, r²SCAN+rVV10 single point with density of states (132 atoms, 3×3×3 k-mesh, 175-point k-mesh for the density of states, spin-polarised): 34 min on 16 vCPUs (Intel Xeon)."]}}